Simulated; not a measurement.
{"formula": "LaGaO3", "space_group": "Pnma", "property": "the electronic and static permittivities, Born charges and optical vibrations at Γ", "method": {"name": "the dielectric response, starting from the crystal as relaxed in PBE", "program": "our DFT code", "run_in": "PBE", "as_run": ["Our DFT code calculated the response to a field and the vibrations at Γ by perturbation theory in PBE, for the relaxed crystal."], "by_quantity": ["birefringence: PBE, of the electrons alone, at long wavelengths; in size", "refractive index: PBE, of the electrons alone, at long wavelengths"], "in_general": "Perturbation theory gives the electronic permittivity and, except in most magnets, the Born charges. Where it can't take the ground state's functional, another stands in. Harmonic vibrations give the ions' part. Against measurements, r²SCAN's electronic permittivity was typically 5% off (HSE06's 2%), at worst 31% high or 66% low, and the top frequency 3%. Across 120 crystals, r²SCAN's static permittivity was typically 4% off below 20, and 21% above. Our DFT code gives the electrons' response and force constants. A repeat uses VASP. Our own scripts take slopes where runs give only forces or Berry phases, impose symmetry and sum rules, find the modes, and apply Gonze and Lee's formulas."}, "notes": ["Our DFT code calculated the response to a field and the vibrations at Γ by perturbation theory in PBE, for the relaxed crystal."], "values": {"electronic_permittivity": 5.06, "static_permittivity": 29.6, "refractive_index": 2.25, "birefringence": 0.03, "lowest_optical_vibration_at_Γ_in_cm⁻¹": 81, "highest_vibration_at_Γ_without_the_longitudinal_shift_in_cm⁻¹": 641, "highest_vibration_at_Γ_with_the_longitudinal_shift_in_cm⁻¹": 641}, "structure": {"cell": {"a": 5.586, "b": 7.879, "c": 5.56}, "sites": [["La", "4c", 0.0329, 0.25, 0.4923], ["Ga", "4a", 0, 0, 0], ["O", "4c", -0.0151, 0.25, 0.9237], ["O", "8d", 0.2159, 0.5411, 0.7169]], "relaxed_in": "PBE", "starting_structure": "a measured one from the Crystallography Open Database"}, "notes_on_the_results": {"notes": ["Electronic permittivity ε∞, with the ions held: 5.03 along a, 5.01 along b and 5.14 along c, with a mean of 5.06. Well below the gap and above the vibrations, the mean gives a refractive index of 2.250, and the birefringence is 0.030.", "Born charges in e, as means over directions: La +4.28, Ga +3.40, O1 −2.57 (principal values −2.79, −2.75 and −2.18), O2 −2.56 (principal values −2.84, −2.48 and −2.35).", "Static permittivity, with the ions free and the cell held: 31.8 along a, 28.8 along b and 28.3 along c, with a mean of 29.6. Of the 24.6 that the ions add to the mean, 3.53 comes from the vibration at 149 cm⁻¹ (kinetic energy 44% La, 32% Ga and 24% O), 2.86 from that at 237 cm⁻¹ (53% Ga and 47% O) and 2.67 from that at 239 cm⁻¹ (69% O and 30% Ga). The lowest vibration that adds 0.1 or more is at 106 cm⁻¹ (80% La and 19% Ga), and adds 0.13. The polar vibrations' mean frequency, weighted by what each adds and taken over inverse squares, is 188 cm⁻¹.", "Optical vibrations at Γ, without the longitudinal shift, run from 81 to 641 cm⁻¹, and number 57. The lowest one's kinetic energy is 88% La and 12% O, and the highest one's 100% O. With the field that a long polar wave brings, the polar vibrations reach 600 cm⁻¹ at most, so the highest frequency is still the 641 of one that isn't polar."]}, "run_times": {"this_calculation": ["Our DFT code, PBE DFPT Γ-point phonons, permittivity and Born charges with their ground state (20 atoms, 36 k-points, 144-point k-mesh for the field's response in a reduced basis): 92 s on 16 vCPUs (AMD EPYC)."]}}